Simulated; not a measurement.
{"formula": "V", "space_group": "Im-3m", "property": "sound speeds, the Debye temperature, and rough estimates of the thermal conductivity", "method": {"name": "Christoffel's equation for sound, starting from the crystal as relaxed in LAK", "program": "VASP 6.6.1", "run_in": "LAK", "by_quantity": ["Debye temperature, longitudinal speed of sound, transverse speed of sound: LAK, from the elastic constants"], "in_general": "The elastic constants, from strained cells in the ground state's own method, give the speeds and the Debye temperature. Cahill's model gives the conductivity of a glass, and Slack's formula a rough one for the crystal, with no scattering calculated and the anharmonicity guessed from Poisson's ratio. In our test on 51 measured crystals, with r²SCAN's elastic constants, Slack's was typically off by a factor of 2.6, either way. The ground state's own program gives the stresses. Our own scripts fit the elastic constants to them, and apply the published formulas."}, "structure": {"cell": {"a": 3.076}, "sites": [["V", "2a", 0, 0, 0]], "relaxed_in": "LAK", "starting_structure": "a measured one from the Crystallography Open Database"}, "values": {"longitudinal_sound_speed_of_a_polycrystal_in_km/s": 6.09, "shear_sound_speed_of_a_polycrystal_in_km/s": 3.24, "Debye_mean_of_the_sound_speeds_in_km/s": 3.62, "highest_sound_speed_in_any_direction_in_km/s": 6.11, "lowest_sound_speed_in_any_direction_in_km/s": 3.21, "acoustic_impedance_of_a_polycrystal_in_MRayl": 35.4, "Debye_temperature_from_the_elastic_constants_in_K": 441, "least_lattice_thermal_conductivity_at_300_K_by_Cahill's_model_in_W/(m_K)": 1.01, "lattice_thermal_conductivity_at_300_K_by_Slack's_formula_in_W/(m_K)": null}, "notes_on_the_results": {"notes": ["Sound, from the elastic constants by VASP's LAK: in a polycrystal 6.09 km/s lengthwise and 3.24 in shear, from a bulk modulus of 134 GPa, a shear modulus of 61.0 GPa and a density of 5.81 g/cm³. Its acoustic impedance is 35.4 MRayl.", "The three waves' speeds in km/s are 6.08, 3.26 and 3.26 along a. Over all directions they range from 3.21 to 6.11.", "Debye temperature: 441 K, from a mean speed of 3.62 km/s, which is over the single crystal's directions and weights the slowest waves most.", "Cahill's model gives 1.01 W/(m K) at 300 K for the conductivity that its lattice would have as a glass, which is roughly the least that it could have.", "In LAK it is a metal, whose electrons carry and scatter heat, so Slack's estimate is left out."]}, "run_times": {"this_calculation": ["The learned potential PET-OMat, finite-difference Hessian to precondition DFT's relaxation, 3 runs (4 atoms): 1 to 12 s each on 4 vCPUs (AMD EPYC), summing to 24 s.", "VASP, LAK relaxation in a fixed cell for the elastic constants, 2 runs (4 atoms, 17×17×17 k-mesh, spin-polarised, 3 steps): 31 to 32 min each on 32 vCPUs (AMD EPYC).", "VASP, LAK relaxation in a fixed cell for the elastic constants (4 atoms, 17×17×17 k-mesh, spin-polarised, 1 step): 3.4 min on 16 vCPUs (Intel Xeon).", "Together these used 35 vCPU-hours."]}}